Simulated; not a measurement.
{"formula": "Mn3Cr2Sn(PO4)6", "space_group": "P1", "property": "magnetic ground state among collinear orders", "method": {"name": "r²SCAN+U (U = 1.7 eV on Mn and 1 eV on Cr)", "program": "dft", "known_error": "On oxides and halides with a U in our tests, it told rightly whether a magnet has a net moment or is an antiferromagnet in 158 of 184, missed measured ordered moments by 0.3 μB on average, and gave an order to 10 of 11 that really have none. Its competing phases and elements may have used any of our builds. Put on one zero, their energies agreed within 0.13 meV per atom in nine of ten, but about one magnetic run in fifty ended in another state."}, "notes": ["The moments are spins alone, and a site's is that within a sphere whose radius is about 0.4 of its atom's shortest bond.", "A label such as Mn1 counts that element's sites, in the structure's order.", "The values with spin–orbit coupling rest on a further run, with no atom moved and the spins started along c. All the others leave it out.", "In our tests on oxides, the gap in r²SCAN with a U missed measured ones by 0.5 eV on average, and was about as often too wide as too narrow.", "With a U, an order of the d orbitals can distort a crystal far more than it really does."], "caution": "Some of these results are doubtful; see the notes after them.", "values": {"magnetic_order": "antiferromagnetic", "kind_of_order_is_decided_in_this_method": true, "net_moment_μB_per_formula_unit": 0.0, "site_moments_μB": {"Mn1": [4.03, -4.03], "Mn2": [3.31, -3.31], "Mn3": [3.35, -3.35], "Cr1": [2.51, -2.51], "Cr2": [2.47, -2.47], "O8": [0.05, -0.05], "O9": [0.04, -0.04]}, "with_spin_orbit": {"sizes_of_spin_moments_μB": {"Mn": {"from": 3.31, "to": 4.03}, "Cr": 2.49}}, "without_it_on_the_same_k_points": {"sizes_of_spin_moments_μB": {"Mn": {"from": 3.31, "to": 4.03}, "Cr": 2.49}}, "list_of_orders": [{"order": "the ground state's order (spins opposed in all of the Cr1–Mn3 pairs at 2.92 Å, all of the Cr1–Mn2 pairs at 2.94 Å, all of the Cr2–Mn1 pairs at 2.95 Å and all of the Cr2–Mn3 pairs at 4.97 Å)", "energy_meV_per_magnetic_atom": -5.3}, {"order": "spins opposed in all of the Cr1–Mn3 pairs at 2.92 Å, all of the Cr1–Mn2 pairs at 2.94 Å, all of the Cr2–Mn1 pairs at 2.95 Å and none of the Cr2–Mn3 pairs at 4.97 Å", "energy_meV_per_magnetic_atom": -4.3}, {"order": "spins opposed in all of the Cr1–Mn3 pairs at 2.92 Å, none of the Cr1–Mn2 pairs at 2.94 Å, all of the Cr2–Mn1 pairs at 2.95 Å and all of the Cr2–Mn3 pairs at 4.97 Å", "energy_meV_per_magnetic_atom": -2.9}, {"order": "Cr opposed to Mn (spins opposed in all of the Cr1–Mn3 pairs at 2.92 Å, all of the Cr1–Mn2 pairs at 2.94 Å, all of the Cr2–Mn1 pairs at 2.95 Å and all of the Cr2–Mn3 pairs at 4.97 Å)", "energy_meV_per_magnetic_atom": -0.3}, {"order": "parallel spins", "energy_meV_per_magnetic_atom": 0}]}, "structure": {"cell": {"a": 8.224, "b": 8.376, "c": 8.462, "alpha": 61.5, "beta": 62.61, "gamma": 62.3}, "sites": [["Mn", "1a", 0, 0, 0], ["Mn", "1a", 0.1944, 0.2105, 0.2074], ["Mn", "1a", 0.4851, 0.501, 0.4965], ["Cr", "1a", 0.3408, 0.3563, 0.353], ["Cr", "1a", 0.8428, 0.8612, 0.859], ["Sn", "1a", 0.6904, 0.7136, 0.7099], ["P", "1a", 0.0911, 0.8035, 0.4041], ["P", "1a", 0.2862, 0.598, 0.9097], ["P", "1a", 0.3925, 0.1097, 0.7918], ["P", "1a", 0.5844, 0.9063, 0.3002], ["P", "1a", 0.7923, 0.4026, 0.1012], ["P", "1a", 0.889, 0.3078, 0.6008], ["O", "1a", 0.0129, 0.8264, 0.2644], ["O", "1a", 0.0857, 0.752, 0.9198], ["O", "1a", 0.0942, 0.2962, 0.4587], ["O", "1a", 0.1575, 0.9667, 0.3548], ["O", "1a", 0.2509, 0.6007, 0.4242], ["O", "1a", 0.2554, 0.0313, 0.8046], ["O", "1a", 0.2694, 0.4433, 0.1137], ["O", "1a", 0.3423, 0.1729, 0.9506], ["O", "1a", 0.3442, 0.5244, 0.7566], ["O", "1a", 0.4193, 0.2664, 0.5883], ["O", "1a", 0.4264, 0.1095, 0.2859], ["O", "1a", 0.4401, 0.6694, 0.8866], ["O", "1a", 0.5082, 0.7484, 0.3577], ["O", "1a", 0.587, 0.4208, 0.2452], ["O", "1a", 0.6024, 0.9544, 0.7814], ["O", "1a", 0.6526, 0.8772, 0.4558], ["O", "1a", 0.7337, 0.9193, 0.1032], ["O", "1a", 0.7369, 0.3631, 0.5152], ["O", "1a", 0.7802, 0.6124, 0.9483], ["O", "1a", 0.8379, 0.2598, 0.0183], ["O", "1a", 0.8429, 0.4625, 0.6764], ["O", "1a", 0.8951, 0.1076, 0.7524], ["O", "1a", 0.9409, 0.7882, 0.6094], ["O", "1a", 0.9481, 0.3614, 0.1777]], "relaxed_in": "r²SCAN+U (U = 1.7 eV on Mn and 1 eV on Cr)", "starting_structure": "a calculated one from the Alexandria database"}, "ground_state": {"method": "r²SCAN+U", "program": "dft", "energy_above_hull_meV_per_atom": 95}, "notes_on_the_results": {"notes": ["By their coarse meshes of k-points, the list's energies can be several meV off.", "The crystal's relaxation began in space group R3 with 36 atoms in the primitive cell, and didn't keep that symmetry.", "Spins are opposed in all of the Cr1–Mn3 pairs at 2.90 Å and in all of the Cr2–Mn1 pairs at 2.93 Å. The spins form alternating (011) layers, 1.7 to 2.6 Å apart.", "This is the lowest state found from 43 collinear starts. The list's distances and energies, per Mn or Cr atom, are from rougher runs with fewer k-points, on the structure relaxed from parallel spins. With the two compared states relaxed and with the full k-points, this state lies 6.0 meV per Mn or Cr atom below parallel spins. The list leaves out further states, from −2.5 up.", "The electrons with a U may settle in several states, and this is the lowest that a search found in this cell. The orbitals with a U have less symmetry than the starting structure, and the atoms were free to follow."]}}